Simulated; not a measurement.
{"formula": "Cs2NaBiCl6", "space_group": "Fm-3m", "property": "Seebeck coefficient against doping and temperature", "of": {"carriers": "electrons"}, "method": {"name": "Boltzmann equation at a constant relaxation time, on HSE06's bands with spin–orbit coupling, as our own script fitted them to its levels and r²SCAN's", "program": "The DFT code and BoltzTraP2 26.3.1", "known_error": "In our only tests with gaps over 1 eV in r²SCAN, on three oxides and TiCoSb, whose gaps reach 2.2 eV, it fell short of all 14 measured coefficients, typically by a third."}, "notes": ["BoltzTraP2 interpolated the bands from 43 k-points that symmetry leaves distinct, and misses further points near the edges by about 1 meV.", "Each mass is that of one parabolic band with as many electrons and the same conductivity or Seebeck coefficient.", "While one sign of carrier conducts, the coefficient depends on how the relaxation time changes with energy, and not on its length. The second set of values has scattering in proportion to the density of states, which in doped crystals missed measurements by more, nearly always falling short, and sometimes had the wrong sign.", "Doping only moves the Fermi level in the static crystal's bands, which is crude at 10²¹ per cm³. Phonon drag and polarons are left out, and whether the crystal can be so doped or so heated isn't calculated.", "The remaining notes are on the crystal's structure and ground state.", "Without spin–orbit coupling, the gap in r²SCAN+rVV10 of a compound of Pb, Bi or Po can be far wider than the real one, as it is in PbTe and Bi₂Te₃.", "With spin–orbit coupling a gap in r²SCAN+rVV10 is usually too narrow, so it needn't be nearer the real one than the gap without."], "values": {"net_doping_per_cm3": [1e+18, 1e+19, 1e+20, 1e+21], "seebeck_coefficient_microvolt_per_K": {"300 K": [-564, -368, -191, -84], "600 K": [-681, -484, -290, -113], "900 K": [-719, -521, -323, -126]}, "seebeck_coefficient_with_scattering_by_density_of_states_microvolt_per_K": {"300 K": [-484, -288, -110, -31], "600 K": [-594, -396, -205, -59], "900 K": [-654, -455, -260, -82]}, "conductivity_over_relaxation_time_1e18_per_ohm_m_s": {"300 K": [0.015, 0.15, 1.4, 10], "600 K": [0.011, 0.11, 1.0, 8.4], "900 K": [0.0083, 0.083, 0.81, 6.7]}, "fermi_level_above_the_conduction_band_bottom_eV": {"300 K": [-0.1, -0.04, 0.03, 0.14], "600 K": [-0.28, -0.16, -0.04, 0.12], "900 K": [-0.48, -0.3, -0.12, 0.09]}, "conductivity_mass_in_electron_masses": {"300 K": [1.9, 1.9, 2.1, 2.8], "600 K": [2.6, 2.6, 2.7, 3.4], "900 K": [3.4, 3.4, 3.5, 4.2]}, "seebeck_mass_in_electron_masses": {"300 K": [1.7, 1.8, 1.9, 2.9], "600 K": [2.1, 2.1, 2.2, 2.1], "900 K": [1.9, 1.9, 1.9, 1.6]}, "highest_power_factor_over_relaxation_time_1e10_W_per_m_K2_s": {"300 K": 7.5, "600 K": 13, "900 K": 13}, "doping_at_that_power_factor_per_cm3": {"300 K": 7e+20, "600 K": 5e+20, "900 K": 5e+20}, "seebeck_coefficient_at_that_power_factor_microvolt_per_K": {"300 K": -98, "600 K": -169, "900 K": -190}, "with_a_coefficient_of_at_least_100_microvolt_per_K": {"highest_power_factor_over_relaxation_time_1e10_W_per_m_K2_s": {"300 K": 7.5}, "doping_at_that_power_factor_per_cm3": {"300 K": 7e+20}, "seebeck_coefficient_at_that_power_factor_microvolt_per_K": {"300 K": -100}}, "gap_of_these_bands_eV": 3.72}, "structure": {"cell": {"a": 10.767}, "sites": [["Cs", "8c", 0.25, 0.25, 0.25], ["Na", "4a", 0, 0, 0], ["Bi", "4b", 0.5, 0.5, 0.5], ["Cl", "24e", 0.2502, 0, 0]], "relaxed_in": "r²SCAN+rVV10", "starting_structure": "a measured one from the Crystallography Open Database"}, "ground_state": {"method": "r²SCAN+rVV10", "program": "dft", "energy_above_hull_meV_per_atom": 0, "magnetic_order": "none"}, "notes_on_the_results": {"notes": ["The bands are r²SCAN's, corrected by a fit to HSE06's own levels at 41 k-points. Near the edges the fit misses a point that is left out of it by about 1 meV, on average.", "The bands have a gap of 3.72 eV, against a gap of 3.22 eV in r²SCAN with spin–orbit coupling.", "Within 0.3 eV of their bottom, the conduction bands have minima at Γ (one valley).", "The highest power factor is sought among the dopings of 10¹⁷ to 10²¹ per cm³ that give the coefficient the carriers' own sign, and leave the Fermi level within 0.5 eV of the gap. At 300 K its coefficient is under 100 μV/K in size, so the carriers' own conduction of heat would leave a poor thermoelectric."]}, "run_times": {"this_property": ["r²SCAN single point, 2 runs (10 atoms): 4 s (3×3×3 k-mesh) and 4 s (5×5×5 k-mesh) on 4 vCPUs (AMD EPYC).", "r²SCAN single point with band energies, 2 runs (10 atoms, 3×3×3 k-mesh): 6 s (bands at 22 k-points) and 10 s (bands at 13 k-points) on 4 vCPUs (AMD EPYC).", "r²SCAN+SOC single point with band energies, 2 runs (10 atoms, 3×3×3 k-mesh): 7 s (bands at 10 k-points) and 23 s (bands at 73 k-points) on 16 vCPUs.", "r²SCAN+SOC single point with band energies (10 atoms, 3×3×3 k-mesh, bands at 3 k-points): 18 s on 4 vCPUs (Intel Xeon).", "Gaussian-process model of a hybrid's correction to the bands, 3 runs: 1 s each on 4 vCPUs (Intel Xeon), summing to 3 s.", "HSE06+SOC single point with band energies, 2 runs (10 atoms, 16 k-points, light settings): 77 s (bands at 17 k-points) and 78 s (bands at 21 k-points) on 16 vCPUs (Intel Xeon).", "BoltzTraP2, band interpolation and Boltzmann transport (10 atoms, 7 bands, 43 irreducible k-points): 4 s on 4 vCPUs (Intel Xeon).", "BoltzTraP2, band interpolation and search for valleys (10 atoms, 7 bands, 43 irreducible k-points): 2 s on 4 vCPUs (AMD EPYC).", "Together these used 53 vCPU-minutes."]}}